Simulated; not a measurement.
{"formula": "YP3O9", "space_group": "Cc", "property": "spontaneous polarisation and its reversal", "method": {"name": "r²SCAN, by the Berry phase along a path from a relaxed non-polar structure, at 0 K", "program": "The DFT code, with our own scripts for that structure, the path, the branch and the barrier", "known_error": "In our tests on 22 ferroelectric phases, the polarisation at 0 K was typically 28% from the one measured at finite temperature and usually too high, by half or more in all five with barriers under 5 meV per atom. At worst it was 6.6 times the measured one in SrBi₂Ta₂O₉ and 3.5 times in Sn₂P₂S₆, or 1.9 and 2.3 times other published values, which we took up only after seeing those misses. No measurement tests the barrier or the field."}, "notes": ["The polarisation is the change from the reference, a non-polar structure halfway to the reversed crystal, on the one branch that the Berry phase follows over 7 points of a path from there to the crystal, which are interpolated and not relaxed. It is the charge that this route carries, and one that moves other atoms, or turns whole molecules, can give another size or the opposite sign.", "The components add as vectors along the cell's oblique axes, and so aren't projections.", "The reference was relaxed with its symmetry held, and is given with its own axes, origin and order of sites.", "The reference is the top of the path. Another route could be easier.", "The ideal field comes from the path's steepest slope of the energy against the polarisation, with the whole crystal turning over at once. Real crystals switch at far lower fields, by moving the walls between domains, if they don't break down first.", "The remaining notes are on the crystal's structure and ground state.", "A real form can lie above another if it is made at high pressure or temperature. DFT can also misrank two forms, as r²SCAN puts rutile above anatase, and hcp Co above bcc.", "The gap in r²SCAN is typically 20 to 30% too narrow, by our tests."], "caution": "Some of these results are doubtful; see the notes after them.", "structure": {"cell": {"a": 14.229, "b": 6.743, "c": 10.078, "beta": 127.59}, "sites": [["Y", "4a", 0, 0.2332, 0], ["P", "4a", 0.152, 0.4114, 0.8349], ["P", "4a", 0.2573, 0.0822, 0.7735], ["P", "4a", 0.3469, 0.3949, 0.6623], ["O", "4a", 0.068, 0.3181, 0.8579], ["O", "4a", 0.1026, 0.4898, 0.1725], ["O", "4a", 0.1363, 0.013, 0.6322], ["O", "4a", 0.2288, 0.4285, 0.4777], ["O", "4a", 0.2505, 0.2529, 0.8774], ["O", "4a", 0.3175, 0.1855, 0.7002], ["O", "4a", 0.3438, 0.0665, 0.3966], ["O", "4a", 0.3603, 0.4527, 0.2798], ["O", "4a", 0.4487, 0.3689, 0.6582]], "relaxed_in": "r²SCAN", "starting_structure": "a calculated one from the Materials Project"}, "values": {"spontaneous_polarisation_μC_per_cm2": 1.6, "switching_barrier_upper_bound_meV_per_atom": 5.8, "polar_well_depth_upper_bound_meV_per_atom": 5.8, "ideal_switching_field_upper_bound_MV_per_cm": 68.9, "its_components_along_the_axes_μC_per_cm2": {"a": 1.7, "c": 0.1}, "quanta_between_branches_μC_per_cm2": {"a": 59.5, "c": 42.1}, "shifts_along_the_polarisation_Å": {"Y": 0.02, "P1": 0.01, "P2": -0.01, "P3": 0.04, "O1": 0.08, "O2": -0.1, "O3": -0.09, "O4": -0.15, "O5": 0.21, "O6": 0.35, "O7": -0.31, "O8": -0.09, "O9": 0.11}, "reference_band_gap_eV": 6.41, "reference_energy_above_the_crystal_meV_per_atom": 5.8, "reference_structure": {"space_group": "C2/c", "cell": {"a": 14.353, "b": 6.92, "c": 10.058, "beta": 126.86}, "sites": [["Y", "4c", 0.25, 0.25, 0], ["P", "4e", 0, 0.425, 0.25], ["P", "8f", 0.0971, 0.1042, 0.1659], ["O", "4a", 0, 0, 0], ["O", "8f", 0.0223, 0.2867, 0.1466], ["O", "8f", 0.1075, 0.4645, 0.8725], ["O", "8f", 0.1319, 0.0161, 0.8118], ["O", "8f", 0.191, 0.1694, 0.1545]]}}, "ground_state": {"method": "r²SCAN", "program": "dft", "energy_above_hull_meV_per_atom": 12, "magnetic_order": "none"}, "notes_on_the_results": {"notes": ["The shifts of the crystal's sites run from the reference to the crystal, and are measured from the mean of the O atoms. The largest shift in any direction is 0.55 Å, of O.", "The path has a gap at every point that was calculated.", "The search went on to far references, which take a large shear, or a shift of over 1.2 Å for some atom or 0.56 Å as a root mean square, but any that DFT was given couldn't be relaxed, or changed too far as it relaxed.", "Of three far references that were found, DFT was given only the nearest two.", "The remaining notes are on the crystal's structure and ground state.", "The crystal lies 12 meV per atom above another structure of this formula, a measured one (COD 1533452) in space group P2_1/m."]}, "run_times": {"this_property": ["r²SCAN relaxation, 5 runs (26 atoms): from 7 s (45 k-points, 2 steps) to 24 s (30 k-points, 16 steps) on 16 vCPUs (AMD EPYC), summing to 75 s.", "r²SCAN single point, 3 runs (26 atoms): from 12 s (108 k-points) to 12 s (144 k-points) on 16 vCPUs (AMD EPYC), summing to 36 s.", "r²SCAN single point with band energies, 2 runs (26 atoms, 30 k-points): 6 s (bands at 13 k-points) and 12 s (bands at 72 k-points) on 16 vCPUs (AMD EPYC).", "r²SCAN single point with Berry-phase polarisation, 7 runs (26 atoms, 4×4×4 k-mesh): 35 to 55 s each on 16 vCPUs (AMD EPYC), summing to 5.2 min.", "The learned potential PET-OMat, screening of polarisation-switching paths (26 atoms, 3 paths): 26 s on 4 vCPUs (AMD EPYC).", "Together these used 2.0 vCPU-hours."]}}